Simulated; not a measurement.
{"formula": "MgHgCd2Se4", "space_group": "I-42m", "property": "point defect", "of": {"defect": "Li on Cd's site"}, "method": {"name": "HSE06 supercell at one k-point, with the atoms held where r²SCAN+rVV10 left them after a search in PBEsol, and corrected for its size", "program": "VASP 6.6.1, with our DFT code for the band gap and the permittivities, and pydefect 0.10.1 for the correction", "known_error": "Only two deep acceptors' levels were checked, which were 0.06 and 0.13 eV deeper than measured; it binds localised holes less deeply than our study in r²SCAN, by up to 2 eV in the widest gaps."}, "notes": ["Charges from +1 to −1 were calculated, in a supercell of 48 atoms whose images lie 11.3 Å apart. There, at one k-point, VASP relaxed eight defect structures with PBEsol, and then, with r²SCAN+rVV10, the best at each charge that the defect held. A relaxation stops, often at its first step in the second functional, once it is predicted to gain under 4 meV more in the first or 8 meV in the second, and that gain is counted. One that runs out of steps may have up to 50 meV left. The size correction (after Kumagai and Oba) uses a static permittivity of 10.7 to 11.7 by axis.", "This Li has no valence electron left to give once the defect's charge is −1, so at +1 the further holes are on the host's atoms, some of which may have formed a new bond. Only the nearest neighbours are listed, so longer bonds may be left out.", "The remaining notes are on the crystal's structure and ground state.", "Without spin–orbit coupling, a narrow gap in r²SCAN+rVV10 of a compound of Sb, Te, Hg or Tl can be too wide as well as too narrow.", "With spin–orbit coupling a gap in r²SCAN+rVV10 is usually too narrow, so it needn't be nearer the real one than the gap without."], "caution": "Some of these results are doubtful; see the notes after them.", "values": {"host_band_gap_eV": 1.61, "stable_charges": [1, -1], "further_charges_may_be_stable": true, "transition_levels": [{"charges": "+1/-1", "above_valence_band_eV": 0.29, "below_conduction_band_eV": 1.32}]}, "structure": {"cell": {"a": 6.058, "c": 12.169}, "sites": [["Mg", "2a", 0, 0, 0], ["Hg", "2b", 0, 0, 0.5], ["Cd", "4d", 0, 0.5, 0.25], ["Se", "8i", 0.2423, 0.2423, 0.1232]], "relaxed_in": "r²SCAN+rVV10", "starting_structure": "a calculated one from the Alexandria database"}, "ground_state": {"method": "r²SCAN+rVV10", "program": "our DFT code", "energy_above_hull_meV_per_atom": 18, "magnetic_order": "none"}, "notes_on_the_results": {"notes": ["VASP then ran HSE06 on four of the defect's structures and on the perfect cell, with the atoms held. Those are the states that were stable in r²SCAN or might become so, and the hybrid hasn't tested any other charge. The valence-band top is the perfect cell's highest level, moved by r²SCAN's step from its k-point to the true top, and the gap of 1.6 eV is HSE06's by our DFT code. These values leave out spin–orbit coupling, which narrows the ground state's gap by 0.10 eV.", "As the Fermi level rises through the gap, the defect's charge goes from +1 to −1. (+1/−1) lies 0.29 eV above the valence-band top and 1.32 eV below the conduction-band bottom. It takes more than one electron at once (negative U), and there the charge 0 lies 0.22 eV higher by a hydrogen-like estimate.", "Counting from the valence-band top, the study from r²SCAN+rVV10's energies, in the same gap, has (+1/0) unsettled at 0.02 eV; (0/−1) at 0.19 eV.", "At a charge of −1, it has 4 Se at 2.53 Å, where Cd had 4 Se at 2.64 Å. At a charge of +1, it has 4 Se at 2.42 to 2.56 Å, where Cd had 4 Se at 2.64 Å, and lies 0.5 Å off the site, and 2 Se atoms have moved 0.9 to 1.0 Å off their sites.", "A charge of 0 came out stable in r²SCAN, and here its energy is only an estimate, so the level that skips it may be false."]}, "run_times": {"this_property": ["Our DFT code, r²SCAN single point, 2 runs (8 atoms): 10 s (75 k-points) and 16 s (200 k-points) on 4 vCPUs (Intel Xeon).", "Our DFT code, r²SCAN single point with band energies, 3 runs (8 atoms, 75 k-points): from 11 s (bands at 3 k-points) to 28 s (bands at 49 k-points) on 4 vCPUs (Intel Xeon), summing to 54 s.", "Our DFT code, HSE06 single point (8 atoms, 75 k-points): 32 s on 16 vCPUs (Intel Xeon).", "Our DFT code, r²SCAN DFPT Γ-point phonons, permittivity and Born charges with their ground state (8 atoms, 5×5×5 k-mesh, 10×10×10 k-mesh for the field's response in a reduced basis): 21 min on 16 vCPUs (Intel Xeon).", "pydefect, finite-size charge corrections, 15 runs: 2 to 4 s each on 4 vCPUs (AMD EPYC), summing to 38 s.", "Its runs, timed or not, include those on the perfect crystal, and the semilocal search for the defect's structures."]}}